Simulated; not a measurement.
{"material": "NbC on In₂AsP(001)", "family": "semiconductors under one contact", "design": {"semiconductor": "In2AsP", "face": "(001)", "contact": "NbC"}, "name": "NbC on In₂AsP(001)", "semiconductor": "In2AsP", "semiconductor_face": "(001)", "contact": "NbC", "contact_structure": "rock salt", "contact_space_group": "Fm-3m", "spin": "none, so any magnetic order is left out", "terminating_element": null, "segregated_element": null, "method": "Periodic cells of alternating semiconductor and contact, each with two interfaces and its own orientation of the contact, which takes the strain. The learned potential PET-MAD chose each cell's endings and arrangement. Our DFT code then relaxed all but the semiconductor's middle in r²SCAN (PAW, 480 eV). A barrier joins r²SCAN's Fermi level to the bulk's HSE06 band edges through the electrostatic potential in that middle, with spin–orbit coupling in the valence edge. It and the interface energy are means of the cell's two interfaces. The interface energy is against the bulk semiconductor and the strained contact, whose strain energy is the learned potential's, at the chemical potentials given, which are in the middle of any range that is left free, and against the pure element for any added atoms. That with no reservoir has each cell at the potentials that favour it least, of those that the two crystals allow with the difference between the two mixed elements held as given. A relaxation has settled once its forces are under 0.12 eV/Å and the next step promises under 0.03 eV, or once they are under 0.35 eV/Å and two steps have gained under 0.03 eV.", "check_against_measurements": {"summary": "The calculated electron barriers were compared with 84 published values, for cleanly laid metals and a few silicides on 16 semiconductors, and their difference between two semiconductors under one contact was 0.42 eV off (root mean square), or 0.38 eV without two partly finished cases. Diamond, SiC, GaN and ZnO were then set aside, as their barriers had been 0.6 to 1.2 eV off in separate checks of changing the contact, and on the other eleven it was 0.30 eV off, against 0.58 eV for predicting none, with barriers that were 0.16 eV too low on average, and nearly 0.4 eV on ZnS, ZnTe and CdTe. The difference between two contacts on one III–V crystal was worse than predicting none, and so was that between two nitrides or other such compounds on Si or Ge. On Ge, counting a later comparison, six of the seven contacts that were calculated under 0.35 eV measure 0.49 to 0.60. The ordered alloys, InAs, GaSb, AlSb, AlP, BP, BAs, BeTe, CdSe, the polar faces of CdS, compound contacts on any of these but Si and Ge, hole barriers, interface energies and the effect of changing the face are unchecked.", "properties": {"electron barrier": {"bar": "missed, with an error in a change of 0.42 eV, against a bar of 0.40 and 1.50 for predicting no change, once two partly finished cases are counted", "least_change_taken_as_resolved": "0.45 eV"}}, "failed": {"a barrier's change between two contacts on one III–V crystal": "an error in a change of 0.22 eV, against a bar of 0.40 and 0.17 for predicting no change", "a barrier's change between two nitrides or other such compounds on Si or Ge": "an error in a change of 0.36 eV, against a bar of 0.40 and 0.26 for predicting no change"}}, "notes": ["arsenic's chemical potential is against its layers as r²SCAN relaxed them, which lie much further apart than in grey arsenic", "every interface is clean and at 0 K; the search lets the outer 3 to 4 Å of each crystal mix, which for a reactive metal can take up most or all of the contact, as that may be only 11 Å thick", "the search is short and can miss the lowest arrangement, and the barriers have no image lowering or band bending", "the k-mesh is shifted to leave out the zone's centre, so states at a band's very edge aren't sampled; a negative barrier means that the Fermi level lies in the band, and its size is rough", "VASP supplied the band edges' small steps from the k-mesh to the true extrema, and the spin–orbit shift", "the two mixed elements' chemical potentials differ as the energies of formation of InAs and InP do, or as nearly as the contact allows", "In₂AsP is an ordered crystal, which stands for the alloy with equal parts"], "caution": "Some of these results are doubtful; see the notes after them.", "electron_barrier_eV": -0.09, "hole_barrier_eV": 0.84, "hse06_band_gap_eV": 0.75, "interface_energy_J_per_m2": 0.74, "interface_energy_with_no_reservoir_J_per_m2": 1.52, "values_are": "means over the cells", "cells_without_a_result": 0, "barrier_standard_error_eV": 0.1, "barrier_standard_error_is": "from the 0.14 eV by which such a contact's cells usually scatter", "chemical_potentials_against_the_elements_eV": {"In": -0.37, "As": -0.39, "P": -0.37, "Nb": -0.69, "C": -0.69}, "cells": [{"contact_face": "(100)", "contact_strains_percent": [-0.1, -0.1], "area_angstrom2": 90.2, "formula": "C46As25In45Nb54P25", "electron_barrier_eV": -0.06, "hole_barrier_eV": 0.81, "interface_energy_J_per_m2": 0.8, "k_mesh": [4, 4, 1], "largest_force_eV_per_angstrom": 0.065, "relaxation_settled": true, "thickest_mixed_layer_angstrom": 0.0, "contact_atoms": 100, "contact_atoms_over_3.6_angstrom_from_the_semiconductors": 65, "structure_from_the_learned_potential": {"lattice_angstrom": [[-8.495, 4.248, 0.0], [-4.247, -8.496, 0.0], [1.704, 4.021, 41.648]], "species": ["C", "C", "C", "C", "C", "C", "Nb", "C", "Nb", "C", "C", "Nb", "Nb", "Nb", "Nb", "Nb", "Nb", "Nb", "Nb", "Nb", "Nb", "Nb", "Nb", "Nb", "Nb", "Nb", "Nb", "C", "C", "C", "C", "C", "P", "P", "P", "P", "P", "In", "In", "In", "In", "In", "As", "As", "As", "As", "As", "In", "In", "In", "In", "In", "P", "P", "P", "P", "P", "In", "In", "In", "In", "In", "As", "As", "As", "As", "As", "In", "In", "In", "In", "In", "P", "P", "P", "P", "P", "In", "In", "In", "In", "In", "As", "As", "As", "As", "As", "In", "In", "In", "In", "In", "P", "P", "P", "P", "P", "In", "In", "In", "In", "In", "As", "As", "As", "As", "As", "In", "In", "In", "In", "In", "P", "P", "P", "P", "P", "In", "In", "In", "In", "In", "As", "As", "As", "As", "As", "C", "C", "C", "C", "C", "Nb", "Nb", "Nb", "Nb", "Nb", "Nb", "Nb", "Nb", "Nb", "Nb", "Nb", "Nb", "Nb", "Nb", "C", "C", "Nb", "Nb", "Nb", "C", "C", "Nb", "C", "C", "C", "C", "C", "Nb", "Nb", "Nb", "Nb", "Nb", "Nb", "Nb", "Nb", "Nb", "C", "C", "C", "C", "C", "C", "C", "C", "C", "Nb", "Nb", "Nb", "Nb", "Nb", "Nb", "Nb", "Nb", "Nb", "C", "C", "C", "C", "C", "C", "C", "C", "C"], "cartesian_positions_angstrom": [[-8.425, 3.688, -17.334], [-9.854, 0.868, -17.319], [-7.012, -0.561, -17.288], [-8.43, -3.393, -17.293], [-5.609, 2.286, -17.272], [-4.19, -1.968, -17.284], [-9.146, -1.275, -17.419], [-11.276, -1.966, -17.282], [-4.913, -6.916, -17.423], [-2.771, 0.87, -17.269], [-5.607, -4.81, -17.263], [-2.065, -1.227, -17.362], [-4.885, 0.184, -17.362], [-3.486, -4.117, -17.354], [-7.727, -5.52, -17.374], [-10.538, -4.062, -17.331], [-6.336, -2.691, -17.328], [-7.707, 1.553, -17.292], [-9.93, 0.922, -15.237], [-7.041, -0.657, -15.2], [-8.439, 3.688, -15.216], [-4.158, -2.061, -15.192], [-11.24, -1.967, -15.175], [-2.649, 0.743, -15.149], [-5.729, 2.421, -15.145], [-5.526, -4.685, -15.136], [-8.453, -3.341, -15.137], [-10.575, -4.037, -15.043], [-6.296, -2.689, -15.02], [-2.053, -1.304, -15.04], [-7.811, 1.55, -14.967], [-3.46, -4.084, -14.94], [-4.904, 0.176, -14.289], [-7.733, -5.516, -14.215], [-4.814, -6.911, -13.938], [-9.15, -1.246, -13.919], [-7.499, 2.102, -13.252], [-4.274, -3.601, -12.259], [-8.447, -3.836, -12.152], [-4.24, -0.71, -11.932], [-4.233, -8.435, -11.958], [-8.457, 0.066, -11.788], [-6.318, -4.246, -10.62], [-2.25, -4.215, -10.562], [-10.538, -4.196, -10.54], [-2.136, -0.024, -10.504], [-6.29, -0.07, -10.388], [-6.358, 2.16, -8.948], [-10.626, -2.091, -8.95], [-6.378, -6.34, -8.979], [-6.372, -2.229, -8.907], [-2.125, -2.14, -8.924], [-8.495, -6.372, -7.501], [-8.495, -2.124, -7.501], [-4.247, -6.372, -7.501], [-4.247, -2.124, -7.501], [-8.495, 2.124, -7.501], [-8.495, -4.248, -6.048], [-8.495, 0.0, -6.048], [-4.247, -4.248, -6.048], [-4.247, 0.0, -6.048], [0.0, 0.0, -6.048], [-10.618, -4.248, -4.501], [-10.618, 0.0, -4.501], [-6.371, -4.248, -4.501], [-6.371, 0.0, -4.501], [-2.124, 0.0, -4.501], [-6.371, 2.124, -2.952], [-10.618, -2.124, -2.952], [-6.371, -6.372, -2.952], [-6.371, -2.124, -2.952], [-2.124, -2.124, -2.952], [-8.495, -6.372, -1.5], [-8.495, -2.124, -1.5], [-4.247, -6.372, -1.5], [-4.247, -2.124, -1.5], [-8.495, 2.124, -1.5], [-8.495, -4.248, -0.047], [-8.495, 0.0, -0.047], [-4.247, -4.248, -0.047], [-4.247, 0.0, -0.047], [0.0, 0.0, -0.047], [-10.618, -4.248, 1.5], [-10.618, 0.0, 1.5], [-6.371, -4.248, 1.5], [-6.371, 0.0, 1.5], [-2.124, 0.0, 1.5], [-6.371, 2.124, 3.048], [-10.618, -2.124, 3.048], [-6.371, -6.372, 3.048], [-6.371, -2.124, 3.048], [-2.124, -2.124, 3.048], [-8.495, -6.372, 4.501], [-8.495, -2.124, 4.501], [-4.247, -6.372, 4.501], [-4.247, -2.124, 4.501], [-8.495, 2.124, 4.501], [-8.495, -4.248, 5.954], [-8.495, 0.0, 5.954], [-4.247, -4.248, 5.954], [-4.247, 0.0, 5.954], [0.0, 0.0, 5.954], [-10.618, -4.248, 7.501], [-10.618, 0.0, 7.501], [-6.371, -4.248, 7.501], [-6.371, 0.0, 7.501], [-2.124, 0.0, 7.501], [-6.358, 2.119, 9.094], [-10.554, -2.139, 9.05], [-6.46, -6.334, 9.024], [-6.423, -2.122, 9.061], [-2.096, -2.142, 8.981], [-4.263, -6.383, 10.379], [-4.219, -2.109, 10.415], [-8.534, 2.056, 10.519], [-8.508, -6.261, 10.629], [-8.487, -2.252, 10.652], [-3.518, 0.013, 11.672], [-0.683, 0.012, 11.699], [-4.107, -4.27, 11.763], [-8.803, -0.098, 11.987], [-8.284, -4.265, 12.426], [-6.801, 1.087, 13.458], [-10.852, -0.713, 13.859], [-12.356, -3.698, 14.063], [-5.412, -3.627, 14.02], [-3.903, -0.739, 14.232], [-8.167, -2.185, 15.298], [-6.726, -6.436, 15.32], [-9.582, -5.017, 15.34], [-6.711, 0.591, 15.372], [-9.576, 2.059, 15.346], [-4.684, -5.774, 15.363], [-10.166, -2.932, 15.379], [-7.533, -4.354, 15.417], [-3.084, -2.912, 15.405], [-8.812, -0.027, 15.443], [-6.151, -1.499, 15.433], [-7.46, 2.701, 15.484], [-1.746, -0.064, 15.487], [-4.581, 1.471, 15.51], [-8.162, -2.213, 17.599], [-6.703, -6.414, 17.606], [-9.592, 2.059, 17.618], [-6.711, 0.63, 17.651], [-9.591, -4.984, 17.645], [-4.602, -5.732, 17.495], [-10.29, -2.889, 17.515], [-11.008, -0.781, 17.654], [-5.303, -3.605, 17.682], [-3.908, -0.803, 17.702], [-3.207, -2.902, 17.535], [-6.022, -1.499, 17.552], [-12.386, -3.596, 17.698], [-8.857, -0.068, 17.557], [-7.44, -4.314, 17.581], [-4.596, 1.351, 17.582], [-1.785, -0.063, 17.578], [-7.447, 2.753, 17.616], [-4.6, 1.376, 19.777], [-7.459, -4.32, 19.79], [-6.063, -1.483, 19.786], [-1.782, -0.058, 19.772], [-4.631, -5.735, 19.753], [-3.162, -2.906, 19.777], [-7.438, 2.752, 19.819], [-10.242, -2.897, 19.77], [-8.858, -0.072, 19.753], [-9.561, 2.057, 19.885], [-12.388, -3.609, 19.843], [-10.983, -0.786, 19.83], [-6.728, 0.638, 19.877], [-9.571, -5.024, 19.888], [-8.152, -2.192, 19.88], [-3.911, -0.779, 19.845], [-6.734, -6.44, 19.884], [-5.316, -3.606, 19.842], [-6.73, -6.452, 22.18], [-5.32, -3.627, 22.145], [-3.894, -0.747, 22.141], [-12.411, -3.586, 22.124], [-10.968, -0.786, 22.127], [-9.569, 2.05, 22.157], [-9.548, -5.025, 22.164], [-8.172, -2.174, 22.175], [-6.729, 0.624, 22.147], [-7.439, 2.762, 22.092], [-10.274, -2.909, 22.076], [-8.856, -0.067, 22.038], [-4.609, 1.348, 22.054], [-7.441, -4.314, 22.107], [-6.024, -1.497, 22.094], [-1.776, -0.075, 22.056], [-4.61, -5.733, 22.029], [-3.197, -2.901, 22.07]]}, "structure_relaxed_in_r2scan": {"lattice_angstrom": [[-8.495, 4.248, 0.0], [-4.247, -8.496, 0.0], [1.578, 3.923, 41.673]], "species": ["C", "C", "C", "C", "C", "C", "Nb", "C", "Nb", "C", "C", "Nb", "Nb", "Nb", "Nb", "Nb", "Nb", "Nb", "Nb", "Nb", "Nb", "Nb", "Nb", "Nb", "Nb", "Nb", "Nb", "C", "C", "C", "C", "C", "P", "P", "P", "P", "P", "In", "In", "In", "In", "In", "As", "As", "As", "As", "As", "In", "In", "In", "In", "In", "P", "P", "P", "P", "P", "In", "In", "In", "In", "In", "As", "As", "As", "As", "As", "In", "In", "In", "In", "In", "P", "P", "P", "P", "P", "In", "In", "In", "In", "In", "As", "As", "As", "As", "As", "In", "In", "In", "In", "In", "P", "P", "P", "P", "P", "In", "In", "In", "In", "In", "As", "As", "As", "As", "As", "In", "In", "In", "In", "In", "P", "P", "P", "P", "P", "In", "In", "In", "In", "In", "As", "As", "As", "As", "As", "C", "C", "C", "C", "C", "Nb", "Nb", "Nb", "Nb", "Nb", "Nb", "Nb", "Nb", "Nb", "Nb", "Nb", "Nb", "Nb", "Nb", "C", "C", "Nb", "Nb", "Nb", "C", "C", "Nb", "C", "C", "C", "C", "C", "Nb", "Nb", "Nb", "Nb", "Nb", "Nb", "Nb", "Nb", "Nb", "C", "C", "C", "C", "C", "C", "C", "C", "C", "Nb", "Nb", "Nb", "Nb", "Nb", "Nb", "Nb", "Nb", "Nb", "C", "C", "C", "C", "C", "C", "C", "C", "C"], "cartesian_positions_angstrom": [[-8.354, 3.749, -17.382], [-9.778, 0.958, -17.364], [-6.934, -0.492, -17.344], [-8.358, -3.328, -17.325], [-5.542, 2.375, -17.327], [-4.105, -1.91, -17.349], [-9.067, -1.202, -17.451], [-11.196, -1.898, -17.327], [-4.846, -6.842, -17.439], [-2.7, 0.948, -17.31], [-5.533, -4.712, -17.309], [-2.003, -1.128, -17.407], [-4.804, 0.256, -17.42], [-3.398, -4.063, -17.39], [-7.642, -5.471, -17.392], [-10.483, -3.983, -17.373], [-6.27, -2.575, -17.38], [-7.62, 1.588, -17.386], [-9.851, 1.021, -15.289], [-6.92, -0.549, -15.253], [-8.376, 3.768, -15.283], [-4.071, -1.969, -15.26], [-11.176, -1.909, -15.214], [-2.602, 0.85, -15.168], [-5.649, 2.459, -15.205], [-5.455, -4.611, -15.18], [-8.38, -3.3, -15.179], [-10.496, -3.996, -15.116], [-6.229, -2.611, -15.099], [-1.984, -1.204, -15.103], [-7.706, 1.668, -15.024], [-3.39, -3.989, -15.039], [-4.812, 0.232, -14.226], [-7.661, -5.42, -14.11], [-4.762, -6.854, -13.989], [-9.051, -1.166, -14.069], [-7.507, 2.122, -13.256], [-4.328, -3.602, -12.294], [-8.428, -3.802, -12.127], [-4.266, -0.716, -11.903], [-4.253, -8.43, -12.009], [-8.485, 0.074, -11.839], [-6.322, -4.236, -10.574], [-2.278, -4.234, -10.59], [-10.553, -4.203, -10.563], [-2.141, -0.029, -10.508], [-6.332, -0.061, -10.388], [-6.357, 2.16, -8.964], [-10.628, -2.099, -8.975], [-6.38, -6.35, -8.99], [-6.376, -2.213, -8.908], [-2.118, -2.161, -8.952], [-8.495, -6.372, -7.501], [-8.495, -2.124, -7.501], [-4.247, -6.372, -7.501], [-4.247, -2.124, -7.501], [-8.495, 2.124, -7.501], [-8.495, -4.248, -6.048], [-8.495, 0.0, -6.048], [-4.247, -4.248, -6.048], [-4.247, 0.0, -6.048], [0.0, 0.0, -6.048], [-10.618, -4.248, -4.501], [-10.618, 0.0, -4.501], [-6.371, -4.248, -4.501], [-6.371, 0.0, -4.501], [-2.124, 0.0, -4.501], [-6.371, 2.124, -2.952], [-10.618, -2.124, -2.952], [-6.371, -6.372, -2.952], [-6.371, -2.124, -2.952], [-2.124, -2.124, -2.952], [-8.495, -6.372, -1.5], [-8.495, -2.124, -1.5], [-4.247, -6.372, -1.5], [-4.247, -2.124, -1.5], [-8.495, 2.124, -1.5], [-8.495, -4.248, -0.047], [-8.495, 0.0, -0.047], [-4.247, -4.248, -0.047], [-4.247, 0.0, -0.047], [0.0, 0.0, -0.047], [-10.618, -4.248, 1.5], [-10.618, 0.0, 1.5], [-6.371, -4.248, 1.5], [-6.371, 0.0, 1.5], [-2.124, 0.0, 1.5], [-6.371, 2.124, 3.048], [-10.618, -2.124, 3.048], [-6.371, -6.372, 3.048], [-6.371, -2.124, 3.048], [-2.124, -2.124, 3.048], [-8.495, -6.372, 4.501], [-8.495, -2.124, 4.501], [-4.247, -6.372, 4.501], [-4.247, -2.124, 4.501], [-8.495, 2.124, 4.501], [-8.495, -4.248, 5.954], [-8.495, 0.0, 5.954], [-4.247, -4.248, 5.954], [-4.247, 0.0, 5.954], [0.0, 0.0, 5.954], [-10.618, -4.248, 7.501], [-10.618, 0.0, 7.501], [-6.371, -4.248, 7.501], [-6.371, 0.0, 7.501], [-2.124, 0.0, 7.501], [-6.358, 2.12, 9.107], [-10.534, -2.136, 9.068], [-6.443, -6.336, 9.031], [-6.422, -2.122, 9.073], [-2.083, -2.146, 8.998], [-4.25, -6.366, 10.382], [-4.218, -2.123, 10.416], [-8.525, 2.073, 10.531], [-8.496, -6.288, 10.611], [-8.474, -2.22, 10.654], [-3.52, -0.005, 11.698], [-0.692, 0.032, 11.713], [-4.159, -4.264, 11.793], [-8.725, -0.06, 12.035], [-8.309, -4.277, 12.404], [-6.691, 1.06, 13.462], [-10.821, -0.701, 13.767], [-12.425, -3.665, 14.123], [-5.421, -3.672, 14.065], [-3.943, -0.77, 14.243], [-8.218, -2.21, 15.337], [-6.796, -6.453, 15.364], [-9.6, -5.033, 15.413], [-6.815, 0.582, 15.388], [-9.599, 2.02, 15.394], [-4.794, -5.806, 15.423], [-10.203, -2.97, 15.42], [-7.572, -4.36, 15.453], [-3.109, -2.92, 15.436], [-8.884, -0.072, 15.488], [-6.211, -1.516, 15.451], [-7.507, 2.688, 15.503], [-1.797, -0.101, 15.519], [-4.622, 1.435, 15.513], [-8.19, -2.233, 17.634], [-6.774, -6.455, 17.63], [-9.628, 2.044, 17.643], [-6.749, 0.61, 17.66], [-9.649, -5.028, 17.666], [-4.676, -5.759, 17.533], [-10.307, -2.917, 17.563], [-11.062, -0.834, 17.65], [-5.344, -3.603, 17.663], [-3.99, -0.829, 17.692], [-3.227, -2.929, 17.556], [-6.093, -1.513, 17.571], [-12.406, -3.63, 17.698], [-8.912, -0.096, 17.596], [-7.49, -4.346, 17.61], [-4.644, 1.334, 17.61], [-1.833, -0.09, 17.601], [-7.503, 2.72, 17.627], [-4.645, 1.324, 19.815], [-7.506, -4.353, 19.817], [-6.086, -1.508, 19.806], [-1.831, -0.09, 19.808], [-4.674, -5.756, 19.781], [-3.224, -2.948, 19.803], [-7.481, 2.722, 19.842], [-10.324, -2.906, 19.806], [-8.921, -0.102, 19.791], [-9.613, 2.031, 19.873], [-12.448, -3.644, 19.841], [-11.031, -0.804, 19.828], [-6.786, 0.61, 19.857], [-9.617, -5.042, 19.882], [-8.202, -2.221, 19.876], [-3.948, -0.81, 19.843], [-6.779, -6.463, 19.865], [-5.374, -3.631, 19.839], [-6.794, -6.476, 22.139], [-5.358, -3.652, 22.113], [-3.939, -0.78, 22.117], [-12.467, -3.612, 22.105], [-11.017, -0.789, 22.117], [-9.623, 2.007, 22.106], [-9.594, -5.07, 22.132], [-8.216, -2.194, 22.14], [-6.782, 0.603, 22.126], [-7.492, 2.739, 22.09], [-10.327, -2.931, 22.092], [-8.9, -0.094, 22.062], [-4.663, 1.312, 22.068], [-7.485, -4.332, 22.103], [-6.07, -1.514, 22.101], [-1.827, -0.093, 22.072], [-4.659, -5.755, 22.045], [-3.253, -2.924, 22.073]]}}, {"contact_face": "(111)", "contact_strains_percent": [5.4, -1.6], "area_angstrom2": 108.3, "formula": "C60As31In54Nb72P33", "electron_barrier_eV": -0.13, "hole_barrier_eV": 0.88, "interface_energy_J_per_m2": 0.69, "rough_electron_barriers_at_the_semiconductors_upper_and_lower_faces_from_the_field_in_its_middle_eV": [-0.19, -0.06], "k_mesh": [4, 2, 1], "largest_force_eV_per_angstrom": 0.084, "relaxation_settled": true, "thickest_mixed_layer_angstrom": 0.0, "contact_atoms": 132, "contact_atoms_over_3.6_angstrom_from_the_semiconductors": 89, "structure_from_the_learned_potential": {"lattice_angstrom": [[8.495, 4.248, 0.0], [-8.495, 8.496, 0.0], [-1.255, 5.213, 43.513]], "species": ["Nb", "Nb", "Nb", "Nb", "Nb", "Nb", "Nb", "Nb", "Nb", "Nb", "Nb", "Nb", "C", "C", "C", "C", "C", "C", "C", "C", "C", "C", "C", "C", "Nb", "Nb", "Nb", "Nb", "Nb", "Nb", "Nb", "Nb", "Nb", "Nb", "Nb", "Nb", "P", "P", "P", "P", "P", "P", "P", "P", "In", "In", "In", "In", "In", "In", "As", "As", "As", "As", "As", "As", "In", "In", "In", "In", "In", "In", "P", "P", "P", "P", "P", "P", "In", "In", "In", "In", "In", "In", "As", "As", "As", "As", "As", "As", "In", "In", "In", "In", "In", "In", "P", "P", "P", "P", "P", "P", "In", "In", "In", "In", "In", "In", "As", "As", "As", "As", "As", "As", "In", "In", "In", "In", "In", "In", "P", "P", "P", "P", "P", "P", "In", "In", "In", "In", "In", "In", "As", "As", "As", "As", "As", "As", "In", "In", "In", "In", "In", "In", "P", "P", "P", "P", "P", "P", "In", "In", "In", "In", "In", "In", "As", "As", "As", "As", "As", "As", "As", "P", "Nb", "Nb", "Nb", "Nb", "Nb", "Nb", "Nb", "Nb", "Nb", "Nb", "Nb", "Nb", "C", "C", "C", "C", "C", "C", "C", "C", "C", "C", "C", "C", "Nb", "Nb", "Nb", "Nb", "Nb", "Nb", "Nb", "Nb", "Nb", "Nb", "Nb", "Nb", "C", "C", "C", "C", "C", "C", "C", "C", "C", "C", "C", "C", "Nb", "Nb", "Nb", "Nb", "Nb", "Nb", "Nb", "Nb", "Nb", "Nb", "Nb", "Nb", "C", "C", "C", "C", "C", "C", "C", "C", "C", "C", "C", "C", "Nb", "Nb", "Nb", "Nb", "Nb", "Nb", "Nb", "Nb", "Nb", "Nb", "Nb", "Nb", "C", "C", "C", "C", "C", "C", "C", "C", "C", "C", "C", "C"], "cartesian_positions_angstrom": [[-2.183, 5.419, -17.941], [-2.144, 2.265, -17.928], [0.7, 6.834, -17.926], [-4.991, 7.197, -17.895], [0.681, 10.014, -17.896], [3.516, 1.906, -17.89], [6.327, 3.307, -17.89], [0.671, 3.706, -17.876], [-2.19, 8.613, -17.876], [3.51, 5.067, -17.869], [3.497, 8.234, -17.855], [0.675, 0.465, -17.834], [-0.293, 2.127, -16.633], [-0.29, 5.306, -16.624], [-3.063, 3.888, -16.612], [-3.137, 10.246, -16.596], [-3.134, 7.06, -16.598], [-0.288, 8.43, -16.594], [-0.267, 11.653, -16.573], [5.416, 4.967, -16.579], [2.526, 3.531, -16.554], [-5.938, 8.832, -16.55], [2.553, 6.709, -16.543], [2.553, 9.852, -16.54], [-1.214, 6.853, -15.556], [-1.221, 10.179, -15.497], [-4.056, 5.537, -15.49], [-1.198, 3.684, -15.496], [4.521, 6.584, -15.447], [1.625, 1.991, -15.444], [-4.151, 8.727, -15.432], [1.643, 5.235, -15.42], [-6.825, 7.174, -15.408], [7.221, 4.822, -15.42], [4.442, 3.394, -15.399], [1.471, 8.341, -15.407], [-2.11, 11.61, -13.716], [3.414, 5.246, -13.712], [-4.916, 6.962, -13.674], [0.533, 10.05, -13.668], [3.395, 1.894, -13.622], [0.18, 6.446, -13.571], [6.315, 6.429, -13.572], [0.014, 2.347, -13.48], [-4.3, 4.28, -12.72], [0.024, 12.529, -12.3], [-4.286, 8.617, -11.877], [4.324, 3.877, -11.816], [0.044, 4.428, -11.863], [0.193, 8.352, -11.811], [-2.306, 4.338, -10.701], [-2.076, 8.538, -10.506], [2.43, 8.448, -10.557], [-6.48, 8.479, -10.491], [6.512, 4.306, -10.446], [2.148, 4.193, -10.358], [2.155, 6.386, -8.921], [-6.358, 6.326, -8.972], [-2.109, 10.678, -8.921], [-2.14, 2.248, -8.995], [-2.144, 6.343, -8.977], [2.092, 2.062, -8.888], [4.247, 6.372, -7.501], [-4.247, 6.372, -7.501], [0.0, 10.62, -7.501], [0.0, 2.124, -7.501], [0.0, 6.372, -7.501], [4.247, 2.124, -7.501], [-4.247, 4.248, -6.048], [-4.247, 8.496, -6.048], [0.0, 0.0, -6.048], [0.0, 4.248, -6.048], [0.0, 8.496, -6.048], [4.247, 4.248, -6.048], [2.124, 8.496, -4.501], [-6.371, 8.496, -4.501], [6.371, 4.248, -4.501], [-2.124, 4.248, -4.501], [-2.124, 8.496, -4.501], [2.124, 4.248, -4.501], [2.124, 6.372, -2.952], [-6.371, 6.372, -2.952], [-2.124, 10.62, -2.952], [-2.124, 2.124, -2.952], [-2.124, 6.372, -2.952], [2.124, 2.124, -2.952], [4.247, 6.372, -1.5], [-4.247, 6.372, -1.5], [0.0, 10.62, -1.5], [0.0, 2.124, -1.5], [0.0, 6.372, -1.5], [4.247, 2.124, -1.5], [-4.247, 4.248, -0.047], [-4.247, 8.496, -0.047], [0.0, 0.0, -0.047], [0.0, 4.248, -0.047], [0.0, 8.496, -0.047], [4.247, 4.248, -0.047], [2.124, 8.496, 1.5], [-6.371, 8.496, 1.5], [6.371, 4.248, 1.5], [-2.124, 4.248, 1.5], [-2.124, 8.496, 1.5], [2.124, 4.248, 1.5], [2.124, 6.372, 3.048], [-6.371, 6.372, 3.048], [-2.124, 10.62, 3.048], [-2.124, 2.124, 3.048], [-2.124, 6.372, 3.048], [2.124, 2.124, 3.048], [4.247, 6.372, 4.501], [-4.247, 6.372, 4.501], [0.0, 10.62, 4.501], [0.0, 2.124, 4.501], [0.0, 6.372, 4.501], [4.247, 2.124, 4.501], [-4.247, 4.248, 5.954], [-4.247, 8.496, 5.954], [0.0, 0.0, 5.954], [0.0, 4.248, 5.954], [0.0, 8.496, 5.954], [4.247, 4.248, 5.954], [2.124, 8.496, 7.501], [-6.371, 8.496, 7.501], [6.371, 4.248, 7.501], [-2.124, 4.248, 7.501], [-2.124, 8.496, 7.501], [2.124, 4.248, 7.501], [2.085, 6.357, 9.055], [-6.298, 6.372, 9.028], [-2.071, 10.621, 9.02], [-2.143, 2.128, 9.024], [-2.156, 6.366, 9.051], [2.077, 2.139, 9.032], [-4.238, 10.614, 10.395], [4.239, 6.366, 10.469], [0.084, 10.624, 10.484], [-0.051, 2.235, 10.517], [-4.245, 6.318, 10.572], [-0.055, 6.27, 10.538], [0.021, 0.066, 11.85], [4.296, 4.216, 11.84], [-4.241, 8.55, 11.904], [0.076, 8.456, 11.885], [4.319, 8.382, 12.14], [-0.28, 4.239, 12.243], [-6.359, 9.256, 13.451], [6.42, 3.83, 13.45], [-2.063, 8.997, 13.457], [2.104, 7.451, 13.468], [2.179, 4.128, 13.471], [-2.336, 5.996, 13.53], [-6.147, 6.22, 13.592], [-2.267, 2.82, 13.599], [4.261, 3.984, 15.379], [-4.233, 9.23, 15.408], [4.28, 7.205, 15.41], [1.479, 2.5, 15.428], [1.471, 5.756, 15.444], [-4.236, 6.082, 15.478], [-1.533, 10.684, 15.461], [6.969, 5.44, 15.458], [-1.488, 4.345, 15.49], [-7.049, 7.807, 15.525], [-1.496, 7.48, 15.544], [1.428, 8.936, 15.546], [3.302, 2.414, 16.509], [3.298, 5.621, 16.522], [0.462, 4.18, 16.53], [0.412, 1.001, 16.551], [-5.207, 7.739, 16.594], [3.278, 8.796, 16.598], [0.43, 7.358, 16.605], [0.381, 10.554, 16.604], [6.086, 3.843, 16.61], [-2.414, 9.14, 16.648], [-2.402, 2.791, 16.66], [-2.378, 5.95, 16.708], [-3.37, 10.778, 17.864], [5.126, 5.468, 17.867], [-0.514, 12.208, 17.888], [2.308, 4.063, 17.877], [-0.47, 2.647, 17.888], [-3.354, 4.406, 17.902], [-3.354, 7.594, 17.912], [-0.514, 9.008, 17.925], [-6.195, 9.383, 17.908], [-0.462, 5.81, 17.925], [2.309, 7.244, 17.921], [2.305, 10.443, 17.953], [-4.306, 6.032, 19.218], [-1.467, 7.443, 19.22], [-4.306, 9.229, 19.199], [1.375, 2.515, 19.19], [-1.466, 4.261, 19.211], [1.37, 8.87, 19.214], [-1.484, 10.648, 19.199], [4.193, 3.913, 19.187], [1.39, 5.674, 19.206], [-7.133, 7.826, 19.202], [7.018, 5.343, 19.189], [4.193, 7.089, 19.206], [-2.425, 9.095, 20.493], [0.41, 10.511, 20.486], [6.073, 3.786, 20.483], [3.248, 5.542, 20.493], [0.414, 7.319, 20.495], [-5.247, 7.674, 20.5], [0.41, 0.956, 20.478], [-2.425, 2.716, 20.491], [3.248, 8.728, 20.506], [3.245, 2.364, 20.481], [0.411, 4.134, 20.488], [-2.427, 5.903, 20.502], [-3.378, 7.524, 21.767], [-0.542, 8.94, 21.757], [-3.379, 10.715, 21.757], [2.284, 3.984, 21.769], [-0.546, 5.752, 21.763], [2.282, 10.354, 21.763], [-0.547, 12.136, 21.75], [5.118, 5.4, 21.764], [2.285, 7.161, 21.775], [-6.215, 9.3, 21.755], [-0.55, 2.572, 21.758], [-3.378, 4.33, 21.772], [-1.498, 10.573, 23.018], [-7.162, 7.742, 23.03], [6.987, 5.264, 23.034], [4.161, 7.024, 23.046], [1.329, 8.796, 23.049], [-4.351, 9.152, 23.022], [1.329, 2.427, 23.038], [-1.5, 4.197, 23.04], [-4.339, 5.968, 23.037], [4.163, 3.841, 23.026], [1.315, 5.613, 23.051], [-1.493, 7.374, 23.031], [-2.451, 9.014, 24.294], [0.389, 10.428, 24.312], [6.041, 3.705, 24.307], [3.19, 5.462, 24.325], [0.366, 7.241, 24.332], [-5.298, 7.592, 24.321], [0.38, 0.869, 24.32], [-2.454, 2.638, 24.328], [3.204, 8.66, 24.327], [3.185, 2.282, 24.316], [0.364, 4.048, 24.331], [-2.446, 5.819, 24.323]]}, "structure_relaxed_in_r2scan": {"lattice_angstrom": [[8.495, 4.248, 0.0], [-8.495, 8.496, 0.0], [-1.114, 5.304, 43.56]], "species": ["Nb", "Nb", "Nb", "Nb", "Nb", "Nb", "Nb", "Nb", "Nb", "Nb", "Nb", "Nb", "C", "C", "C", "C", "C", "C", "C", "C", "C", "C", "C", "C", "Nb", "Nb", "Nb", "Nb", "Nb", "Nb", "Nb", "Nb", "Nb", "Nb", "Nb", "Nb", "P", "P", "P", "P", "P", "P", "P", "P", "In", "In", "In", "In", "In", "In", "As", "As", "As", "As", "As", "As", "In", "In", "In", "In", "In", "In", "P", "P", "P", "P", "P", "P", "In", "In", "In", "In", "In", "In", "As", "As", "As", "As", "As", "As", "In", "In", "In", "In", "In", "In", "P", "P", "P", "P", "P", "P", "In", "In", "In", "In", "In", "In", "As", "As", "As", "As", "As", "As", "In", "In", "In", "In", "In", "In", "P", "P", "P", "P", "P", "P", "In", "In", "In", "In", "In", "In", "As", "As", "As", "As", "As", "As", "In", "In", "In", "In", "In", "In", "P", "P", "P", "P", "P", "P", "In", "In", "In", "In", "In", "In", "As", "As", "As", "As", "As", "As", "As", "P", "Nb", "Nb", "Nb", "Nb", "Nb", "Nb", "Nb", "Nb", "Nb", "Nb", "Nb", "Nb", "C", "C", "C", "C", "C", "C", "C", "C", "C", "C", "C", "C", "Nb", "Nb", "Nb", "Nb", "Nb", "Nb", "Nb", "Nb", "Nb", "Nb", "Nb", "Nb", "C", "C", "C", "C", "C", "C", "C", "C", "C", "C", "C", "C", "Nb", "Nb", "Nb", "Nb", "Nb", "Nb", "Nb", "Nb", "Nb", "Nb", "Nb", "Nb", "C", "C", "C", "C", "C", "C", "C", "C", "C", "C", "C", "C", "Nb", "Nb", "Nb", "Nb", "Nb", "Nb", "Nb", "Nb", "Nb", "Nb", "Nb", "Nb", "C", "C", "C", "C", "C", "C", "C", "C", "C", "C", "C", "C"], "cartesian_positions_angstrom": [[-2.206, 5.399, -17.973], [-2.211, 2.242, -17.982], [0.606, 6.825, -17.984], [-5.048, 7.188, -17.927], [0.646, 10.002, -17.921], [3.45, 1.869, -17.932], [6.25, 3.313, -17.914], [0.614, 3.705, -17.876], [-2.23, 8.63, -17.85], [3.482, 5.039, -17.87], [3.432, 8.239, -17.853], [0.631, 0.468, -17.811], [-0.357, 2.128, -16.642], [-0.355, 5.313, -16.646], [-3.121, 3.874, -16.641], [-3.205, 10.246, -16.628], [-3.172, 7.05, -16.647], [-0.337, 8.438, -16.643], [-0.342, 11.653, -16.607], [5.342, 4.966, -16.622], [2.465, 3.52, -16.598], [-5.993, 8.824, -16.581], [2.482, 6.701, -16.608], [2.506, 9.855, -16.606], [-1.27, 6.866, -15.572], [-1.266, 10.178, -15.522], [-4.098, 5.541, -15.531], [-1.259, 3.704, -15.5], [4.44, 6.578, -15.465], [1.582, 2.01, -15.437], [-4.216, 8.722, -15.442], [1.558, 5.276, -15.452], [-6.87, 7.153, -15.432], [7.112, 4.831, -15.44], [4.376, 3.379, -15.422], [1.412, 8.357, -15.444], [-2.152, 11.622, -13.716], [3.335, 5.268, -13.72], [-4.933, 6.933, -13.683], [0.459, 10.007, -13.707], [3.351, 1.889, -13.626], [0.13, 6.45, -13.568], [6.252, 6.414, -13.58], [-0.036, 2.423, -13.491], [-4.236, 4.264, -12.741], [0.077, 12.576, -12.41], [-4.248, 8.614, -11.921], [4.358, 3.877, -11.891], [0.062, 4.449, -11.858], [0.192, 8.353, -11.817], [-2.289, 4.326, -10.679], [-2.071, 8.55, -10.492], [2.447, 8.433, -10.561], [-6.465, 8.464, -10.524], [6.539, 4.303, -10.496], [2.19, 4.182, -10.379], [2.156, 6.374, -8.936], [-6.356, 6.315, -8.992], [-2.108, 10.7, -8.932], [-2.137, 2.215, -9.006], [-2.147, 6.354, -8.985], [2.089, 2.047, -8.912], [4.247, 6.372, -7.501], [-4.247, 6.372, -7.501], [0.0, 10.62, -7.501], [0.0, 2.124, -7.501], [0.0, 6.372, -7.501], [4.247, 2.124, -7.501], [-4.247, 4.248, -6.048], [-4.247, 8.496, -6.048], [0.0, 0.0, -6.048], [0.0, 4.248, -6.048], [0.0, 8.496, -6.048], [4.247, 4.248, -6.048], [2.124, 8.496, -4.501], [-6.371, 8.496, -4.501], [6.371, 4.248, -4.501], [-2.124, 4.248, -4.501], [-2.124, 8.496, -4.501], [2.124, 4.248, -4.501], [2.124, 6.372, -2.952], [-6.371, 6.372, -2.952], [-2.124, 10.62, -2.952], [-2.124, 2.124, -2.952], [-2.124, 6.372, -2.952], [2.124, 2.124, -2.952], [4.247, 6.372, -1.5], [-4.247, 6.372, -1.5], [0.0, 10.62, -1.5], [0.0, 2.124, -1.5], [0.0, 6.372, -1.5], [4.247, 2.124, -1.5], [-4.247, 4.248, -0.047], [-4.247, 8.496, -0.047], [0.0, 0.0, -0.047], [0.0, 4.248, -0.047], [0.0, 8.496, -0.047], [4.247, 4.248, -0.047], [2.124, 8.496, 1.5], [-6.371, 8.496, 1.5], [6.371, 4.248, 1.5], [-2.124, 4.248, 1.5], [-2.124, 8.496, 1.5], [2.124, 4.248, 1.5], [2.124, 6.372, 3.048], [-6.371, 6.372, 3.048], [-2.124, 10.62, 3.048], [-2.124, 2.124, 3.048], [-2.124, 6.372, 3.048], [2.124, 2.124, 3.048], [4.247, 6.372, 4.501], [-4.247, 6.372, 4.501], [0.0, 10.62, 4.501], [0.0, 2.124, 4.501], [0.0, 6.372, 4.501], [4.247, 2.124, 4.501], [-4.247, 4.248, 5.954], [-4.247, 8.496, 5.954], [0.0, 0.0, 5.954], [0.0, 4.248, 5.954], [0.0, 8.496, 5.954], [4.247, 4.248, 5.954], [2.124, 8.496, 7.501], [-6.371, 8.496, 7.501], [6.371, 4.248, 7.501], [-2.124, 4.248, 7.501], [-2.124, 8.496, 7.501], [2.124, 4.248, 7.501], [2.076, 6.357, 9.073], [-6.293, 6.374, 9.047], [-2.107, 10.62, 9.044], [-2.195, 2.124, 9.028], [-2.216, 6.364, 9.062], [2.077, 2.133, 9.048], [-4.262, 10.603, 10.45], [4.214, 6.367, 10.516], [0.066, 10.623, 10.479], [-0.089, 2.205, 10.477], [-4.268, 6.312, 10.623], [-0.095, 6.263, 10.5], [-0.013, 0.058, 11.839], [4.251, 4.211, 11.912], [-4.238, 8.538, 11.994], [0.05, 8.437, 11.836], [4.334, 8.368, 12.207], [-0.312, 4.215, 12.16], [-6.445, 9.277, 13.427], [6.398, 3.811, 13.46], [-2.02, 9.013, 13.446], [2.031, 7.479, 13.453], [2.072, 4.126, 13.453], [-2.296, 5.941, 13.556], [-6.17, 6.273, 13.587], [-2.211, 2.798, 13.631], [4.271, 3.968, 15.426], [-4.232, 9.222, 15.432], [4.282, 7.191, 15.417], [1.5, 2.499, 15.468], [1.5, 5.756, 15.475], [-4.249, 6.103, 15.477], [-1.463, 10.676, 15.444], [7.043, 5.419, 15.451], [-1.431, 4.338, 15.513], [-7.042, 7.824, 15.567], [-1.44, 7.489, 15.521], [1.453, 8.95, 15.581], [3.34, 2.402, 16.548], [3.336, 5.612, 16.553], [0.488, 4.189, 16.582], [0.445, 1.004, 16.603], [-5.182, 7.744, 16.631], [3.322, 8.791, 16.618], [0.458, 7.371, 16.632], [0.416, 10.566, 16.643], [6.103, 3.847, 16.616], [-2.405, 9.152, 16.643], [-2.387, 2.793, 16.665], [-2.354, 5.966, 16.695], [-3.358, 10.796, 17.879], [5.141, 5.49, 17.872], [-0.511, 12.211, 17.903], [2.352, 4.04, 17.882], [-0.468, 2.644, 17.903], [-3.35, 4.437, 17.911], [-3.357, 7.608, 17.919], [-0.507, 9.034, 17.923], [-6.139, 9.37, 17.914], [-0.455, 5.847, 17.935], [2.369, 7.224, 17.917], [2.36, 10.425, 17.947], [-4.261, 6.056, 19.227], [-1.423, 7.469, 19.218], [-4.268, 9.247, 19.211], [1.41, 2.526, 19.199], [-1.421, 4.28, 19.204], [1.407, 8.883, 19.217], [-1.44, 10.662, 19.203], [4.231, 3.937, 19.198], [1.422, 5.694, 19.204], [-7.095, 7.832, 19.213], [7.063, 5.355, 19.196], [4.234, 7.119, 19.208], [-2.356, 9.1, 20.528], [0.461, 10.544, 20.535], [6.126, 3.806, 20.522], [3.31, 5.558, 20.521], [0.462, 7.351, 20.539], [-5.201, 7.685, 20.527], [0.472, 0.985, 20.521], [-2.363, 2.74, 20.531], [3.316, 8.757, 20.541], [3.303, 2.386, 20.519], [0.463, 4.168, 20.528], [-2.344, 5.915, 20.54], [-3.328, 7.568, 21.78], [-0.481, 8.975, 21.775], [-3.338, 10.759, 21.768], [2.347, 4.024, 21.782], [-0.489, 5.799, 21.788], [2.332, 10.403, 21.784], [-0.483, 12.169, 21.769], [5.164, 5.449, 21.779], [2.343, 7.213, 21.784], [-6.155, 9.336, 21.774], [-0.489, 2.617, 21.782], [-3.321, 4.374, 21.785], [-1.457, 10.599, 23.004], [-7.108, 7.795, 23.047], [7.034, 5.303, 23.011], [4.227, 7.079, 23.044], [1.38, 8.87, 23.041], [-4.295, 9.223, 23.03], [1.384, 2.474, 23.024], [-1.448, 4.265, 23.042], [-4.286, 6.014, 23.01], [4.228, 3.918, 23.046], [1.352, 5.66, 23.019], [-1.418, 7.424, 23.058], [-2.383, 9.07, 24.337], [0.451, 10.5, 24.348], [6.11, 3.776, 24.326], [3.262, 5.546, 24.358], [0.446, 7.306, 24.365], [-5.223, 7.662, 24.356], [0.451, 0.938, 24.344], [-2.384, 2.715, 24.356], [3.27, 8.722, 24.362], [3.27, 2.354, 24.346], [0.44, 4.125, 24.36], [-2.377, 5.893, 24.362]]}}], "notes_on_the_results": {"notes": ["in cells 1 and 2 the two interfaces together are rich in the semiconductor's anions, as the search could choose among a face's endings and add atoms; a real contact with fewer to draw on could have another barrier", "at electron barriers under 0.10 eV the Fermi level is inside r²SCAN's own conduction band, whose electrons may hold the barrier up", "the search could add or remove atoms at the chemical potentials given, as if from a reservoir, and the interface energy includes what that gained; had the two crystals been their only source, with pure elements left over or the alloy's proportions shifted, the same cells would give 1.52 J/m², or less if those elements reacted in turn", "along (001) this ordered alloy is a stack of pure planes, and the search tried only three of each face's four endings, so which parent compound's layer meets the contact, and a surplus of up to a plane, may come from that limit or from only a slight preference"]}, "run_times": ["structure search with the learned potential PET-MAD, 6 runs (79 to 250 atoms): 524 to 1,265 s each on 16 vCPUs (AMD EPYC, Intel Xeon).", "r²SCAN relaxation in our DFT code (195 atoms): 589 s on 16 vCPUs (AMD EPYC).", "r²SCAN single point in our DFT code (195 atoms): 440 s on 60 vCPUs (AMD EPYC).", "r²SCAN relaxation in our DFT code (250 atoms): 480 s on 60 vCPUs (AMD EPYC).", "r²SCAN single point in our DFT code (250 atoms): 216 s on 60 vCPUs (AMD EPYC)."]}